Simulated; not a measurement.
{"formula": "V2O3", "space_group": "R-3c", "property": "the elastic constants, and the bulk, shear and Young's moduli", "method": {"name": "small strains, starting from the crystal as relaxed in SCAN", "program": "VASP 6.6.1", "run_in": "SCAN", "as_run": ["VASP strained the relaxed crystal, in SCAN."], "in_general": "The cell is strained slightly along each independent direction, its atoms are relaxed, and the elastic constants are read from the stresses, in the ground state's own method and magnetic order. The moduli are Hill's means for a dense polycrystal at 0 K. They say how a perfect crystal gives at first, and nothing of when it yields or breaks. Our DFT code, VASP or ABINIT gives the forces and stresses, and our own scripts fit the constants to them. Outside our DFT code they also relax the atoms, and they correct VASP's stress for its cutoff."}, "notes": ["VASP strained the relaxed crystal, in SCAN."], "structure": {"cell": {"a": 4.987, "c": 13.924}, "sites": [["V", "12c", 0, 0, 0.1519], ["O", "18e", 0.3085, 0, 0.25]], "relaxed_in": "SCAN", "starting_structure": "a measured one from the Crystallography Open Database"}, "values": {"bulk_modulus_in_GPa": 217, "shear_modulus_in_GPa": 101, "Young's_modulus_in_GPa": 262}, "notes_on_the_results": {"notes": ["Elastic constants in GPa (atoms relaxed under strains of about 1%, x along a and y in the plane of a and b, averaged over magnetic domains): C₁₁ = 333, C₁₂ = 139, C₁₃ = 166, C₃₃ = 351, C₄₄ = 116, C₁₄ = −14.2.", "A polycrystal, by Hill's mean: bulk modulus 217 GPa, shear modulus 101 GPa, Young's modulus 262 GPa, Poisson's ratio 0.30."]}, "run_times": {"this_calculation": ["The learned potential PET-OMat, finite-difference Hessian to precondition DFT's relaxation, 9 runs (20 atoms): 8 to 14 s each on 4 vCPUs (AMD EPYC), summing to 1.8 min.", "VASP, SCAN relaxation in a fixed cell for the elastic constants, 9 runs (20 atoms, 880 k-points, spin-polarised): from 98 min (2 steps) to 5.7 h (4 steps) on 32 vCPUs, summing to 33 h.", "Together these used 1056 vCPU-hours."]}}